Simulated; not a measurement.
{"formula": "TiV5Pd2", "space_group": "P-4m2", "property": "a calculation that gave no result", "of": {"calculation": "the spins' linear response", "settings": {"transition": "Néel", "functional": "r2SCAN"}}, "method": {"name": "the spins' linear response, for the crystal as relaxed in r²SCAN", "program": "dft"}, "notes": ["The remaining notes are on the crystal's structure and ground state.", "r²SCAN can give a metal moments that are too large, or that the real one lacks, and can choose the wrong order."], "structure": {"cell": {"a": 4.833, "c": 4.85}, "sites": [["Ti", "1a", 0, 0, 0], ["V", "1d", 0, 0, 0.5], ["V", "4k", 0.2496, 0.5, 0.2557], ["Pd", "2g", 0, 0.5, 0.7528]], "relaxed_in": "r²SCAN", "starting_structure": "a calculated one from the Open Quantum Materials Database"}, "ground_state": {"method": "r²SCAN", "program": "dft", "energy_above_hull_meV_per_atom": 59, "magnetic_order": "antiferromagnetic"}, "notes_on_the_results": {"notes": ["The calculation in r²SCAN gave no ordering temperature. The response couldn't be completed, as happens where a moment dies on the finer mesh or the state is unstable, so there are no values."]}, "run_times": {"this_calculation": ["r²SCAN single point (8 atoms, 128 k-points, spin-polarised, light settings): 29 s on 4 vCPUs (Intel Xeon).", "r²SCAN single point with exchange couplings, stopped by an error (8 atoms, 864 k-points, spin-polarised): 4.4 min on 16 vCPUs (AMD EPYC).", "Together these used 72 vCPU-minutes."]}}